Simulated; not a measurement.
{"formula": "Au3GaSn2", "space_group": "I4/mmm", "property": "relaxed structure and formation energy", "method": {"name": "r²SCAN", "program": "dft", "known_error": "On alloys and other crystals with few anions or none in our tests, it missed measured formation enthalpies by 0.05 eV per atom and volumes by 1.5% on average. Its competing phases and elements may have used any of our builds. Put on one zero, their energies agreed within 0.13 meV per atom in nine of ten, but about one magnetic run in fifty ended in another state."}, "notes": ["A learned potential took the relaxation's first steps, and DFT finished it. No distortion of lower symmetry was looked for, except any that an order of spins or orbitals brings, so the crystal may be unstable against one.", "The values with spin–orbit coupling rest on a further run, with no atom moved. All the others leave it out.", "The hull is built from a list of measured and predicted phases of these elements, in the same method. Most of those were relaxed by a learned potential and then loosely by DFT, which in a few left the potential's cell as it was.", "In our tests the cohesive energies of 22 transition metals missed by 0.4 eV per atom on average, and a compound carries its elements' errors in proportion.", "The states at the Fermi level are averaged over about 0.1 eV.", "A label such as Au1 counts that element's sites, in the structure's order.", "The formation energy is relative to fcc Au, α-Ga and grey Sn.", "Our list of phases has no other structure of this formula, so none was compared.", "r²SCAN puts grey tin, the reference for Sn, about 0.1 eV per atom too far below white tin, the metal (against the real difference in Mehl et al., arXiv:2010.07168). So a metal's formation energy can be about 0.1 eV too high for each Sn atom, as our fit to measured intermetallics also finds, with a wide scatter. That changes its energy above the hull only where elemental Sn is a competing phase."], "caution": "Some of these results are doubtful; see the notes after them.", "values": {"formation_energy_eV_per_atom": -0.075, "energy_above_hull_meV_per_atom": 85, "cohesive_energy_eV_per_atom": 3.35, "band_gap_eV": 0.0, "states_at_fermi_level_per_eV_per_atom": 0.38, "unenhanced_sommerfeld_coefficient_mJ_per_K2_per_mol_of_atoms": 0.89, "density_g_per_cm3": 11.35, "volume_Å3_per_atom": 21.89, "magnetic_order": "none", "formation_energy_with_spin_orbit_eV_per_atom": -0.073, "band_gap_with_spin_orbit_eV": 0.0, "states_at_fermi_level_with_spin_orbit_per_eV_per_atom": 0.38, "dimensions_of_bonding": 3, "is_polar": false, "nearest_neighbours_Å": {"Au–Ga": 2.61, "Au–Sn": 2.79}, "neighbours": {"Au1": "2 Sn at 2.79 Å and 4 Ga at 2.82 Å", "Au2": "1 Ga at 2.61 Å and 5 Sn (4 at 2.82 and 1 at 2.86 Å)", "Ga": "6 Au (2 at 2.61 and 4 at 2.82 Å) [octahedron]", "Sn": "6 Au (1 at 2.79, 4 at 2.82 and 1 at 2.86 Å) [octahedron, angles 86 to 94°]"}, "shortest_distances_of_other_pairs_Å": {"Au–Au": 3.84, "Sn–Sn": 3.89, "Ga–Sn": 3.97, "Ga–Ga": 3.99}, "lowest_mixture_of_other_formulas": [{"formula": "AuSn", "space_group": "P6_3/mmc", "share_of_atoms": 0.667, "formation_energy_eV_per_atom": -0.13, "structure_is_from": "the Materials Project"}, {"formula": "AuGa", "space_group": "Pnma", "share_of_atoms": 0.333, "formation_energy_eV_per_atom": -0.219, "structure_is_from": "the Materials Project"}], "energy_above_that_mixture_meV_per_atom": 85}, "structure": {"cell": {"a": 3.986, "c": 16.531}, "sites": [["Au", "2a", 0, 0, 0], ["Au", "4e", 0, 0, 0.3421], ["Ga", "2b", 0, 0, 0.5], ["Sn", "4e", 0, 0, 0.1689]], "relaxed_in": "r²SCAN", "before_relaxation": {"source": "a calculated one from the Alexandria database", "space_group": "I4/mmm", "cell": {"a": 4.029, "c": 16.771}, "sites": [["Au", "2a", 0, 0, 0], ["Au", "4e", 0, 0, 0.3417], ["Ga", "2b", 0, 0, 0.5], ["Sn", "4e", 0, 0, 0.1685]]}}, "notes_on_the_results": {"notes": ["In a separate calculation of its elastic constants at 0 K, a strain lowered the structure's energy, so it came out mechanically unstable. These values are for it undistorted.", "No lower state came from starting with parallel spins."]}, "run_times": {"relaxation_and_ground_state": ["The learned potential PET-MAD, first guess at the structure, which DFT may not use (6 atoms): 14 s on 4 vCPUs (Intel Xeon).", "r²SCAN single point, 5 runs (6 atoms): from 4 s (243 k-points, light settings) to 14 s (675 k-points) on 4 vCPUs, summing to 49 s.", "r²SCAN relaxation (6 atoms, 400 k-points, 5 steps): 14 s on 4 vCPUs (AMD EPYC).", "r²SCAN single point with band energies (6 atoms, 400 k-points, bands at 157 k-points): 15 s on 4 vCPUs (AMD EPYC).", "r²SCAN single point with density of states (6 atoms, 144 k-points, 1,152-point k-mesh for the density of states): 13 s on 4 vCPUs (AMD EPYC).", "r²SCAN+SOC single point with density of states (6 atoms, 144 k-points, 1,152-point k-mesh for the density of states): 12 s on 16 vCPUs (AMD EPYC).", "Together these used 10 vCPU-minutes."]}}